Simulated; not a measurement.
{"formula": "Ca3NiCu2", "space_group": "Pnma", "property": "Bader charges", "method": {"name": "r²SCAN, with Bader's analysis of the density", "program": "our DFT code", "known_error": "In our tests on over 100 crystals, our DFT code's and VASP's mean charges of an element differed by 0.01 e in the median, and by about 0.3 e at most, in perchlorates, where our DFT code's match a calculation with all the electrons."}, "notes": ["Sites are numbered by element in the order of the structure's list, and are given only where an element's atoms differ by 0.05 e or more.", "A Bader charge is not an oxidation state: in a salt it's usually smaller, and in an alloy it also counts how the atoms share the space.", "Our own script averages the atoms' charges, and gives any maximum of the density on a bond between two like atoms of a non-metal or metalloid to those atoms.", "Electrons between the atoms, as in an electride, count as an atom's unless the density has a maximum there."], "structure": {"cell": {"a": 11.619, "b": 4.074, "c": 11.806}, "sites": [["Ca", "4c", 0.0584, 0.25, 0.1261], ["Ca", "4c", 0.2125, 0.25, 0.8001], ["Ca", "4c", 0.3854, 0.25, 0.0543], ["Ni", "4c", 0.125, 0.25, 0.3696], ["Cu", "4c", 0.2942, 0.25, 0.4855], ["Cu", "4c", 0.467, 0.25, 0.8157]], "relaxed_in": "r²SCAN", "starting_structure": "a calculated one from the Alexandria database"}, "values": {"mean_charges_e": {"Ca": 1.28, "Ni": -1.1, "Cu": -1.38}, "charges_of_unlike_sites_e": {"Cu1": -1.57, "Cu2": -1.18}, "mean_basin_volumes_Å3": {"Ca": 16.3, "Ni": 24.0, "Cu": 33.3}}, "ground_state": {"method": "r²SCAN", "program": "our DFT code", "energy_above_hull_meV_per_atom": 26, "magnetic_order": "none"}, "run_times": {"this_property": ["Our DFT code, r²SCAN single point with Bader charges (24 atoms, 162 k-points): 69 s on 16 vCPUs (Intel Xeon)."]}}